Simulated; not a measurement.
{"formula": "InTa(PO4)2(SO4)", "space_group": "Cc", "property": "a calculation that gave no result", "of": {"calculation": "the study of a defect", "settings": {"put": "Yb", "on": "In", "light": true}}, "method": {"name": "the study of a defect, for the crystal as relaxed in r²SCAN", "program": "VASP 6.6.1"}, "notes": ["The remaining notes are on the crystal's structure and ground state.", "In a wide-gap oxide of Ti, V, Nb, Ta, Mo or W, the gap in r²SCAN is typically 0 to 15% below the measured edge of absorption, by our tests."], "caution": "The crystal's structure or ground state is in some doubt; see the notes after the results.", "structure": {"cell": {"a": 14.635, "b": 8.496, "c": 9.374, "beta": 121.42}, "sites": [["In", "4a", 0.0069, 0.2463, 0.0179], ["Ta", "4a", 0.2061, 0.2586, 0.6148], ["P", "4a", 0.1078, 0.4658, 0.8152], ["P", "4a", 0.4628, 0.3917, 0.8137], ["S", "4a", 0.2503, 0.0971, 0.3188], ["O", "4a", 0.0242, 0.4351, 0.1765], ["O", "4a", 0.0646, 0.3398, 0.8747], ["O", "4a", 0.0559, 0.1979, 0.4676], ["O", "4a", 0.1796, 0.2073, 0.1891], ["O", "4a", 0.1889, 0.4276, 0.4662], ["O", "4a", 0.1786, 0.3861, 0.7544], ["O", "4a", 0.2391, 0.1082, 0.4679], ["O", "4a", 0.2198, 0.0679, 0.7569], ["O", "4a", 0.3599, 0.122, 0.363], ["O", "4a", 0.3593, 0.2899, 0.7534], ["O", "4a", 0.4443, 0.4489, 0.3622], ["O", "4a", 0.4864, 0.4011, 0.6762]], "relaxed_in": "r²SCAN", "starting_structure": "a calculated one from the Materials Project"}, "ground_state": {"method": "r²SCAN", "program": "our DFT code", "energy_above_hull_meV_per_atom": 40, "magnetic_order": "none"}, "notes_on_the_results": {"notes": ["Its levels aren't settled, since at a charge of +1, 0 and −1 a run didn't finish or didn't settle.", "The remaining notes are on the crystal's structure and ground state.", "The crystal's relaxation moved far from the starting structure."]}, "run_times": {"this_calculation": ["Our DFT code, r²SCAN single point (34 atoms, 24 k-points): 43 s on 4 vCPUs (Intel Xeon).", "Our DFT code, HSE06 single point with band energies (34 atoms, 16 k-points, bands at 1 k-point): 4.8 min on 16 vCPUs (Intel Xeon).", "Our DFT code, r²SCAN single point with band energies (34 atoms, 36 k-points, bands at 4 k-points): 12 s on 16 vCPUs (Intel Xeon).", "Our DFT code, r²SCAN DFPT Γ-point phonons, permittivity and Born charges with their ground state (34 atoms, 24 k-points, further k-points of its own for the field's response): 6.3 min on 16 vCPUs (Intel Xeon).", "pydefect, finite-size charge corrections: 2 s on 4 vCPUs (AMD EPYC)."]}}